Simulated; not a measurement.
{"formula": "Zr4RhSi", "space_group": "I422", "property": "orbital make-up of the electronic states", "method": {"name": "r²SCAN, with Löwdin's projections of the states", "program": "our DFT code", "known_error": "In our tests on 61 crystals, our DFT code and VASP agreed within 0.05 eV on a centre and 1 point on a share nine times in ten, but another choice of orbitals often changes a share by 10 to 60% of itself, and typically moves a centre by 0.1 eV, or by 0.3 for an early metal's d and 0.7 for a metal's p."}, "notes": ["Our DFT code projects the states on free atoms' orbitals, made orthogonal by Löwdin's method, and our own script averages over energy, so counts and shares are approximate.", "A shell's centre is the mean energy of the middle 80% of its filled states, over all its element's atoms, and its marks are the means around their 10% and 90% points. Its count includes its share of the bonds, so a formally empty shell has one too.", "Energies are from the Fermi level, and states are counted down to −12 eV, or −17 for Zr 4d and Si 3p. A shell may have gaps between its marks, so its centre is a mean and needn't be a level. Weight in a distant band can pull a mark far out, and the centre too.", "Densities of states are of both spins, and are converged to about 5%, except beside narrow peaks and in dips. Those at the Fermi level are averaged over about 0.1 eV, so beside a steep edge they take in its tail.", "The rest of the states lies in shells that aren't named, such as most elements' outer s, or in no orbital, as between the atoms. Most metals' empty p shells aren't projected on, so their neighbours' counts and shares take in part of that weight."], "structure": {"cell": {"a": 6.587, "c": 5.388}, "sites": [["Zr", "8j", 0.1604, 0.6604, 0.25], ["Rh", "2a", 0, 0, 0], ["Si", "2b", 0, 0, 0.5]], "relaxed_in": "r²SCAN", "starting_structure": "a calculated one from the Alexandria database"}, "values": {"filled_shells": {"Zr 4d": {"electrons_per_atom": 3.1, "centre_eV": -1.67, "lower_mark_eV": -4.1, "upper_mark_eV": -0.4}, "Rh 4d": {"electrons_per_atom": 8.3, "centre_eV": -3.25, "lower_mark_eV": -4.2, "upper_mark_eV": -1.5}, "Si 3p": {"electrons_per_atom": 3.0, "centre_eV": -3.04, "lower_mark_eV": -4.8, "upper_mark_eV": -1.1}}, "states_at_the_fermi_level_per_eV_per_atom": 0.74, "mean_states_per_eV_per_atom_in_ranges_from_the_fermi_level": {"−1.5 to 0 eV": 1.07, "−0.3 to 0 eV": 0.71, "0 to 0.3 eV": 1.16, "0 to 1.5 eV": 0.82}, "shares_at_the_fermi_level_percent": {"Zr 4d": 75, "Rh 4d": 9, "Si 3p": 4, "the rest": 11}, "states_at_the_fermi_level_per_eV_per_atom_of_its_element": {"Zr 4d": 0.84, "Rh 4d": 0.42, "Si 3p": 0.16}}, "ground_state": {"method": "r²SCAN", "program": "our DFT code", "energy_above_hull_meV_per_atom": 28, "magnetic_order": "none"}, "notes_on_the_results": {"notes": ["Within 1.5 eV of the Fermi level the density of states, per eV and atom and averaged over about 0.1 eV, is highest (1.43) at −0.75 eV. It stays above half of that from −1.63 to −0.12 eV, which reaches beyond those 1.5 eV. Within 1.5 eV of the Fermi level it is lowest (0.46) at +0.85 eV."]}, "run_times": {"this_property": ["Our DFT code, r²SCAN single point with density of states (6 atoms, 9×9×9 k-mesh, 16×16×16 k-mesh for the density of states): 20 s on 16 vCPUs (AMD EPYC)."]}}